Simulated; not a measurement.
{"title": "A matched pair for the selective deposition of HfO₂: HfCl₄, with no inhibitor, on Cu(111) and on La₂O₃", "precursor": "HfCl₄ [hafnium tetrachloride]", "series": ["Selective deposition: each precursor, with no inhibitor, on two surfaces. The first is bare Cu(111), and the second is hydroxylated hexagonal La₂O₃(0001), with 10.0 OH per nm²", "Selective deposition: HfCl₄ [hafnium tetrachloride], with no inhibitor, on two surfaces. The first is bare Cu(111), and the second is each member in turn"], "method": "Plane-wave PAW DFT, on periodic slabs. Learned potentials quenched any glass and proposed the poses and paths, and r²SCAN+rVV10 refined the lowest, so it gives the structures, bond lengths and charges. The other functionals' energies are single points on those structures, with hybrids only where the slab has a gap. A lower pose or path may exist, and only a few sorts of first reaction were searched.", "known_errors": "Such calculations failed our test of whether they predict a measured selectivity. A kinetic rule, which we fixed beforehand, turned their energies into a call of growth on one surface, on the other, or with no selectivity. It was right for 22 of 50 published cases (44%), where always saying “no selectivity” is right for 25. Of the 25 selective cases it got 6 and had 3 backwards, and it called 9 of the other 25 selective. Where all the functionals agreed it was right for 19 of 38. On 24 further cases it got 11, as does that same guess. This tests the slabs, the energies and that rule together, and says nothing of any one energy's accuracy. The simpler comparisons of rates that are given here weren't tested themselves, and neither they nor the methods' agreement should be read as a forecast of whether or where a film grows. Each surface is one small, ideal patch, which is taken to stay as it is. A rate is that of the most reactive site that was found, however scarce, so a face with few such sites can seem as reactive as one with many. Steps, grain boundaries, dirt, later reactions, the precursor's decomposition in the gas and the growth of nuclei are left out, so a ratio of first steps' rates isn't a film's selectivity. This method's transition states missed our check against measurements: r²SCAN+rVV10 put 18 of 19, mostly of small molecules on silicon and metals, lower against the gas than experiments do, and was off by 0.38 eV on average (76% of their mean size, or 3.7 decades in a rate at 250 °C), and rev-vdW-DF2 by 0.30 eV (59%). A second check judged r²SCAN+rVV10's mean errors by pass marks that we fixed beforehand. Its measurements are mostly of small molecules, and its desorptions mostly of weakly bound ones, near 200 K. The 55 free-energy barriers to desorption from metals were 22% off, mostly too high, which passes, but is no better than guessing one value for all (rev-vdW-DF2 was 30% off, mostly too low, and misses). Without Au and Ag r²SCAN+rVV10's error is 32%, which would miss. The 31 on bare oxides and graphite were 18% off, which passes (rev-vdW-DF2 was 29% off, and misses). The 20 prefactors of desorption were 1.5 decades off, mostly too high, which only just passes, but is no better than guessing one value for all. The 16 free-energy barriers to a first reaction on metals were 26% off, mostly too low, which misses (rev-vdW-DF2 was 26% off, mostly too low, and misses). The 14 free-energy barriers to a layer's decomposition on metals were 51% off, mostly too high, which misses, and is no better than guessing one value for all (rev-vdW-DF2 was 50% off, and misses). The worst was four times too high, in a perfect layer that left its fragments no free site, and 3 more layers gave no value. The 10 chances that a precursor reacts at a collision were 4.2 decades off, too high in 8, which misses, and is no better than guessing one value for all (rev-vdW-DF2 was 4.0 decades off, too high in 8, and misses). About half of those references are our estimates from the dose that saturates a face, whereas the calculation is for its best site. The 12 chances that H₂ or CH₄ reacts at a collision with a metal were 1.6 decades off, too high in 12, which passes (rev-vdW-DF2 was 1.0 decades off, too high in 10, and passes). The 43 full layers' densities were 27% off, which misses. On metals the outcome was right for 42 of 43 molecules that react on heating, and 18 of 27 that leave whole, which misses. Another 5 of its slowest cases hadn't ended. No rate was checked for a precursor of Mo, Ru or Hf, on a native oxide, or for any precursor on a layer. The La₂O₃ slab isn't in its lowest form. The values here count from the slab as it was prepared, unless they say otherwise. We didn't test whether a state has taken a lower form.", "definitions": "Energies are electronic ones, in eV, with no zero-point term. A binding energy, a top and a reaction energy count from the surface and the molecule apart, and are negative where they lie lower. A reaction's top is its highest saddle, or what stands in for one, and its products may lie higher still. Its barrier is that top above the whole molecule's bound state, as it's given. No barrier was searched between that state and the gas or a path's start, so the desorption barrier is taken as the binding's size. A reaction's values are those of the site where its path was followed, and its product may lie lower at another. A table of the fastest reaction's rates takes each method's own fastest at each temperature. A star marks what is bound to the surface, and ·H a molecule or ligand that has taken up a hydrogen.", "rates": {"about": "Rates are by transition-state theory, from each named method's energies on r²SCAN+rVV10's structures, with a value for each temperature. The spread is the range of the methods' logarithms. rev-vdW-DF2 and optB88-vdW are close kin, so their agreement shows little. Gases are ideal, with their translation, rigid rotation, symmetry number and spin. Calculated vibrations are r²SCAN+rVV10's harmonic ones, of the whole molecule and of the surface's light atoms that it engages. A small imaginary one counts as real, and any under 50 cm⁻¹ is raised to that. Every site is taken to cover 0.2 nm², to match the calculated one, to ignore its neighbours and to trap each molecule that strikes it while it's empty. Desorption follows from that by detailed balance. “At once” marks a constant over kT/h, about 10¹³ s⁻¹, where this theory fails and no spread is given. A reaction's rate is how fast an unreacted site is converted for good, if that were its only reaction. A product can fall back until its by-product leaves, or until a further step uses it up, which is assumed to take a second. Only the time that a site spends unreacted is counted, so a rate can exceed that step's. The rate includes the wait for a molecule, so it can't exceed the collisions, and methods that all reach that limit may still differ on the barrier. Tunnelling, other conformers and a weakly bound molecule's free gliding are left out, so the spread isn't the whole error. These are single steps on an ideal face, and not rates of growth.", "celsius": [150, 250, 350], "pressures_Pa": {"precursor": 10}}, "surfaces": {"Cu(111)": {"is": "bare Cu(111)", "work_function_eV": {"r²SCAN+rVV10": 4.93}}, "La₂O₃": {"is": "hydroxylated hexagonal La₂O₃(0001), with 10.0 OH per nm²", "note": "The ending has many forms. This is the lowest that a search found in this cell, and an adsorbate may bring about a lower one.", "slab's_band_edges_from_the_vacuum_eV": {"r²SCAN+rVV10": {"highest_filled": -4.61, "lowest_empty": -0.85}, "HSE06-D3(BJ)": {"highest_filled": -5.22, "lowest_empty": -0.83}}}}, "precursor_on_the_clean_surfaces": {"Cu(111)": {"cell": "0.88 nm², 64 atoms before the gas, 4×4 k-points and 510 eV", "whole_molecule": {"held_by": "4 bonds between its Hf and the face's Cu and 3 bonds between its Cl and the face's Cu", "shortest_distances_Å": {"its Hf to the face's Cu": 2.51, "its Cl to the face's Cu": 2.43}, "its_most_stretched_bond": "Hf–Cl, by 8%", "bader_charge_of_the_bound_molecule_e": -0.3, "binding_energy_eV": {"r²SCAN+rVV10": -1.24, "rev-vdW-DF2": -0.72, "optB88-vdW": -0.78, "spread": "0.52 eV (42%)"}, "vibrations": "calculated", "desorption": {"log10_prefactor_per_second_at_250_C": 16.5, "log10_rate_constant_per_second": {"r²SCAN+rVV10": [3.0, 5.6, 7.4], "rev-vdW-DF2": [9.2, 10.6, 11.6], "optB88-vdW": [8.5, 10.1, 11.1], "spread": [6.2, 5.0, 4.2]}}}, "fastest_reaction_by_r²SCAN+rVV10_at_250_C": {"equation": "HfCl₄ → HfCl₃* + Cl*", "doubts": ["Some of these results are doubtful; see the notes after them."], "sort": "scission of its Hf–Cl bond", "lengths_at_its_top_Å": {"Hf–Cl, parting": 2.95}, "bader_charge_of_the_gas's_atoms_at_its_end_e": -0.21, "barrier_eV": {"r²SCAN+rVV10": 0.13, "rev-vdW-DF2": 0.08, "optB88-vdW": 0.08, "spread": "0.05 eV (38%)"}, "top_eV": {"r²SCAN+rVV10": -1.11, "rev-vdW-DF2": -0.64, "optB88-vdW": -0.7, "spread": "0.47 eV (42%)"}, "reaction_energy_eV": {"r²SCAN+rVV10": -1.19, "rev-vdW-DF2": -0.71, "optB88-vdW": -0.77, "spread": "0.48 eV (40%)"}, "vibrations": "calculated", "log10_prefactor_per_second_at_250_C": 12.8, "notes_on_the_results": {"doubts": ["By r²SCAN+rVV10 at 250 °C its product mostly falls back, so its rate rests on the assumed further step, and would be higher if that is quicker, as when its parts move apart on the metal or one of them desorbs."]}}, "log10_rate_of_the_fastest_reaction_per_site_per_second": {"r²SCAN+rVV10": [0.0, -1.4, -3.1], "rev-vdW-DF2": [-4.6, -6.1, -7.0], "optB88-vdW": [-3.9, -5.5, -6.5], "spread": [4.6, 4.7, 3.9]}}, "La₂O₃": {"cell": "1.20 nm², 108 atoms before the gas, 1×1 k-points and 540 eV", "doubts": ["Some of these results are doubtful; see the notes after them."], "whole_molecule": {"held_by": "2 bonds between its Hf and the face's O, 3 bonds between its Cl and the face's La and 4 hydrogen bonds between its Cl and the face's H", "shortest_distances_Å": {"its Hf to the face's O": 1.97, "its Cl to the face's La": 3.15, "its Cl to the face's H": 2.24}, "its_most_stretched_bond": "Hf–Cl, by 11%", "bader_charge_of_the_bound_molecule_e": -0.33, "binding_energy_eV": {"r²SCAN+rVV10": -3.93, "rev-vdW-DF2": -3.44, "optB88-vdW": -3.64, "HSE06-D3(BJ)": -4.25, "ωB97M-V": -4.02, "spread": "0.81 eV (21%)"}, "vibrations": "calculated", "desorption": {"log10_prefactor_per_second_at_250_C": 19.0, "log10_rate_constant_per_second": {"r²SCAN+rVV10": [-26.5, -17.8, -11.9], "rev-vdW-DF2": [-20.7, -13.1, -8.0], "optB88-vdW": [-23.1, -15.0, -9.6], "HSE06-D3(BJ)": [-30.4, -20.9, -14.5], "ωB97M-V": [-27.6, -18.7, -12.7], "spread": [9.7, 7.8, 6.5]}}}, "fastest_reaction_by_r²SCAN+rVV10_at_250_C": {"equation": "HfCl₄ → HfCl₃* + Cl*", "doubts": ["Some of these results are doubtful; see the notes after them."], "sort": "scission of its Hf–Cl bond", "lengths_at_its_top_Å": {"Hf–Cl, parting": 3.61, "Hf–O, forming": 2.08, "Cl–La, forming": 4.55}, "bader_charge_of_the_gas's_atoms_at_its_end_e": -0.23, "barrier_eV": {"r²SCAN+rVV10": 0.74, "rev-vdW-DF2": 0.71, "optB88-vdW": 0.73, "HSE06-D3(BJ)": 0.69, "ωB97M-V": 0.75, "spread": "0.06 eV (8%)"}, "top_eV": {"r²SCAN+rVV10": -3.19, "rev-vdW-DF2": -2.73, "optB88-vdW": -2.91, "HSE06-D3(BJ)": -3.56, "ωB97M-V": -3.27, "spread": "0.83 eV (26%)"}, "reaction_energy_eV": {"r²SCAN+rVV10": -4.13, "rev-vdW-DF2": -3.65, "optB88-vdW": -3.84, "HSE06-D3(BJ)": -4.56, "ωB97M-V": -4.25, "spread": "0.91 eV (22%)"}, "vibrations": "calculated", "log10_prefactor_per_second_at_250_C": 12.9, "notes_on_the_results": {"doubts": ["By r²SCAN+rVV10 at 250 °C its product mostly falls back, so its rate rests on the assumed further step, and would be higher if that is quicker."]}}, "log10_rate_of_the_fastest_reaction_per_site_per_second": {"r²SCAN+rVV10": [3.3, 3.0, 2.9], "rev-vdW-DF2": [3.3, 2.9, 3.8], "optB88-vdW": [3.3, 2.9, 3.7], "HSE06-D3(BJ)": [4.0, 3.7, 3.4], "ωB97M-V": [3.5, 3.1, 3.2], "spread": [0.7, 0.8, 0.9]}, "other_reactions": [{"equation": "O–H* + HfCl₄ → O–HfCl₃* + HCl", "doubts": ["Some of these results are doubtful; see the notes after them."], "r²SCAN+rVV10": {"top_eV": -2.48}, "notes_on_the_results": {"doubts": ["Its saddle is very loose, or another motion's."]}}], "notes_on_the_results": {"doubts": ["The face has rearranged under the bound molecule, in that 1 of its La–O and 1 of its O–H bonds parted. The binding includes that, and no barrier to it was searched for."]}}}, "comparison": {"about": "These are calculated steps on ideal slabs, and no forecast of whether or where a film grows, even where the methods agree. A rule that we built on such steps called 22 of 50 published cases of selective deposition rightly (44%), where always saying “no selectivity” gets 25. What follows comes from the same states as the rates above. The precursor's uptake is how often an empty site gains it for at least a second. Where the bound molecule stays that long, every collision is assumed to count, less any that a calculated saddle before that state turns back. Otherwise it's the collisions times the chance of its likeliest reaction that leaves its central atom there. It has a range where a product can fall back or carry that atom off, or where the whole molecule, if it ignored its neighbours, would fill most sites but leaves within a second, as the further step that uses that state up takes a second or no time. Where r²SCAN+rVV10 has a by-product leave within that second, its calculated exit is the further step, and gives no range.", "log10_of_the_precursor's_uptake_on_Cu(111)_over_that_on_La₂O₃": {"r²SCAN+rVV10": ["-3.0 to 0.0", "-5.5 to 0.0", "-7.2 to 0.0"], "rev-vdW-DF2": ["-8.8 to 0.0", "-10.2 to 0.0", "-11.1 to -0.1"], "optB88-vdW": ["-8.1 to 0.0", "-9.6 to 0.0", "-10.6 to 0.0"], "spread": [5.8, 4.7, 3.9]}, "at_250_C": "By r²SCAN+rVV10, on Cu(111) the precursor is taken up by reacting (HfCl₄ → HfCl₃* + Cl*), at about 10^-1 s⁻¹, or at about 10^4 s⁻¹ if that product, which can fall back, is used up at once. On La₂O₃ the precursor binds by 3.9 eV and stays, and is assumed to be taken up at every collision, which is an upper limit, as any barrier on its way in is left out. On La₂O₃ the face has to rearrange to reach its bound state. Its calculated uptake is left undecided between the two by all 3 methods."}, "run_times": {"about": "Measured hours of all the calculations that this pair draws on, most of which other records share. A card is a GPU.", "programs": ["dft", "dft", "PET-MAD-S 1.6.0", "simple-dftd3 1.7"], "r²SCAN+rVV10": {"core_hours": 162.36}, "rev-vdW-DF2": {"core_hours": 16.33}, "optB88-vdW": {"core_hours": 15.61}, "HSE06-D3(BJ)": {"core_hours": 28.14}, "ωB97M-V": {"core_hours": 72.18}, "searches, and other runs": {"core_hours": 63.89, "card_hours": 0.08}}}